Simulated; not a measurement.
{"conductor": "Cu (fcc)", "boundary": "Σ9 (114)[1-10] symmetric tilt boundary", "disorientation_deg": 38.9, "guest": "Mg", "series": ["The resistance that guests add to the Σ9 (114)[1-10] symmetric tilt boundary of Cu (fcc)", "The resistance that Mg adds to conductors' grain boundaries"], "method": "Landauer transmission at zero bias between two semi-infinite perfect crystals, from plane-wave PAW DFT in our DFT code, in r²SCAN, PBEsol and LAK (the meta-GGA of Lebeda, Aschebrock and Kümmel), all on one structure. The junction's potential comes from a slab of 128 atoms, with about 15 Å or more of each crystal, k-points that span 38 Å or more, a Gaussian smearing of 0.1 eV and no search for lower electronic states. Each crystal's potential comes from a bulk run of its own. The plane waves fade out smoothly around 450 eV in r²SCAN, 360 eV in PBEsol and 570 eV in LAK. The conductance per area, G, is averaged over the electrons' energies at 300 K, with the atoms at rest, and is summed over 1,312 inequivalent k-points in r²SCAN, which the program refined. With G₁ and G₂ the perfect crystals' ballistic conductances, the specific resistance is 1/G − (1/G₁ + 1/G₂)/2, a formula that takes the arriving electrons' directions to be randomised. 1 fΩ m² is 10⁻¹⁵ Ω m². Those sizes and methods are of the cell with 3.69 guests per nm². The clean boundary has the same cutoffs, in its own repeat.", "structure_found_by": "The clean boundary is flat, ordered and at 0 K. 12,279 trials on interatomic potentials, ranked by the learned potential PET-MAD, proposed its forms. r²SCAN relaxed the best in a periodic bicrystal, whose boundaries are about 11 Å apart, and this is the lowest that ended soundly, or the simplest that ties with it. It was then set between two perfect crystals at r²SCAN's lattice, which were held at the offset of that bicrystal's grains, and r²SCAN relaxed the 24 Å between them again, in a slab with about 7 Å or more of each. At 0.92 guests per nm², a learned potential proposed the guest's sites, r²SCAN relaxed 7 of them, and the lowest sound one was taken. Each denser cell starts from that site in a smaller repeat, with no new search, so it needn't be the lowest form at its coverage, and whether it would form wasn't calculated. Every cell was relaxed as a bicrystal with guests at one of its two boundaries, whose grains could part and slide, and then between perfect crystals as the clean one was. The guests are an ordered array, and not a random one. The dilute guest had no moment over 0.1 μB, so no cell has spin.", "tests": "On 15 ordered grain boundaries in 11 conductors, 25 Å of each crystal in the slab changed the resistance by at most 0.5%. Relaxing a region about 10 Å thicker around each of those boundaries changed its resistance by at most 2%. As a second code, SIESTA with TBtrans repeated 200 of our smaller ordered boundaries in PBEsol, on the same structures and by the same formula. Of those, 95 had a guest, and 183 were drawn at random. It gave no result on 2 more. Our DFT code's whole resistance differed from SIESTA's by a median 1.3%, and by at most 20%. In seven null tests, in which the guest was the host's own atom in a shaken supercell, the resistance came within 1.5% of the clean boundary's, and our margin for a real change is twice that. Without the refined run, what the guests add in the main method moved by a median 0.2% of the clean boundary's resistance, and by at most 3%, in 51 cells of 19 cases. A null test at copper's coherent twin was then 3.6% off, so without that run the margin is 7% at a boundary that reflects under a tenth.", "lab_check": "We found no usable measurement of what a known amount of an impurity adds to a boundary's resistance. On elemental metals' clean boundaries this method missed its lab check, as in earlier studies, since real polycrystals resisted up to several times as much.", "doubts": ["Some of these results are doubtful; see the notes after them."], "the_dilute_site": {"about": "In r²SCAN, PBEsol and RPBE, on r²SCAN's structures, scaled to each method's lattice, at a fixed length and at 0 K. A negative energy favours the boundary over the guest's lowest site in the bulk. In 20 tests, twice the area moved such an energy by about 0.04 eV on average (3 to 6% of the mean size), and by 0.2 eV at most. The lab check above isn't of these energies.", "sort": "in place of Cu", "distance_from_the_boundary's_plane_A": 1.98, "segregation_energy_eV": {"r²SCAN": -0.5, "PBEsol": -0.51, "RPBE": -0.43}}, "by_coverage": [{"guests_per_nm2": 0.92, "guests'_spacing_along_their_rows_and_between_those_A": [10.1, 10.7], "doubts": ["Some of these results are doubtful; see the notes after them."], "results": {"r²SCAN": {"specific_resistance_fOhm_m2": 0.125, "conductance_per_fOhm_m2": 0.9924, "perfect_crystal's_ballistic_conductance_per_fOhm_m2": 1.13, "percent_of_channels_reflected": 12.4, "program's_estimate_of_the_k_sum's_error_in_the_conductance_percent": 0.3}, "PBEsol": {"specific_resistance_fOhm_m2": 0.124, "conductance_per_fOhm_m2": 0.9951, "perfect_crystal's_ballistic_conductance_per_fOhm_m2": 1.14, "percent_of_channels_reflected": 12.4, "program's_estimate_of_the_k_sum's_error_in_the_conductance_percent": 0.3}, "LAK": {"specific_resistance_fOhm_m2": 0.129, "conductance_per_fOhm_m2": 0.9865, "perfect_crystal's_ballistic_conductance_per_fOhm_m2": 1.13, "percent_of_channels_reflected": 12.7, "program's_estimate_of_the_k_sum's_error_in_the_conductance_percent": 0.3}}, "clean_boundary's_specific_resistance_fOhm_m2": {"r²SCAN": 0.118, "PBEsol": 0.118, "LAK": 0.122}, "added_resistance_fOhm_m2": {"r²SCAN": 0.007, "PBEsol": 0.006, "LAK": 0.007}, "added_as_percent_of_the_clean": {"r²SCAN": 6, "PBEsol": 5, "LAK": 5}, "agreement": "All 3 methods with a value have it raise the resistance, by 5% to 6%.", "in_r²SCAN": {"guest's_neighbours_within_1.25_times_its_shortest_bonds_A": {"Cu": [2.61, 2.61, 2.68, 2.7, 2.71, 2.71, 2.72, 2.72, 2.73, 2.75, 2.75, 2.76, 2.76]}, "widening_over_the_clean_boundary_A": 0.04, "grains'_slide_from_the_start_A": 0.0, "largest_change_in_a_distance_under_3.5_A_from_the_start_A": 0.02, "guest's_Bader_charge_e": 1.6}, "notes_on_the_results": {"doubts": ["In r²SCAN and PBEsol and LAK this cell or the clean one lacks the second, refined self-consistent run, so their difference is less sure."]}}, {"guests_per_nm2": 3.69, "guests'_spacing_along_their_rows_and_between_those_A": [2.5, 10.7], "doubts": ["Some of these results are doubtful; see the notes after them."], "results": {"r²SCAN": {"specific_resistance_fOhm_m2": 0.136, "conductance_per_fOhm_m2": 0.9815, "perfect_crystal's_ballistic_conductance_per_fOhm_m2": 1.13, "percent_of_channels_reflected": 13.3, "program's_estimate_of_the_k_sum's_error_in_the_conductance_percent": 0.3}, "PBEsol": {"specific_resistance_fOhm_m2": 0.132, "conductance_per_fOhm_m2": 0.9874, "perfect_crystal's_ballistic_conductance_per_fOhm_m2": 1.14, "percent_of_channels_reflected": 13.0, "program's_estimate_of_the_k_sum's_error_in_the_conductance_percent": 0.3}, "LAK": {"specific_resistance_fOhm_m2": 0.141, "conductance_per_fOhm_m2": 0.975, "perfect_crystal's_ballistic_conductance_per_fOhm_m2": 1.13, "percent_of_channels_reflected": 13.7, "program's_estimate_of_the_k_sum's_error_in_the_conductance_percent": 0.3}}, "clean_boundary's_specific_resistance_fOhm_m2": {"r²SCAN": 0.118, "PBEsol": 0.118, "LAK": 0.122}, "added_resistance_fOhm_m2": {"r²SCAN": 0.018, "PBEsol": 0.014, "LAK": 0.019}, "added_as_percent_of_the_clean": {"r²SCAN": 15, "PBEsol": 12, "LAK": 15}, "agreement": "All 3 methods with a value have it raise the resistance, by 12% to 15%.", "in_r²SCAN": {"guest's_neighbours_within_1.25_times_its_shortest_bonds_A": {"Mg": [2.53, 2.53], "Cu": [2.63, 2.66, 2.69, 2.77, 2.77, 2.77, 2.77, 2.81, 2.81, 2.88, 2.88]}, "widening_over_the_clean_boundary_A": 0.18, "grains'_slide_from_the_start_A": 0.03, "largest_change_in_a_distance_under_3.5_A_from_the_start_A": 0.27, "guest's_Bader_charge_e": 1.52}, "notes_on_the_results": {"doubts": ["In r²SCAN and PBEsol and LAK this cell or the clean one lacks the second, refined self-consistent run, so their difference is less sure."]}}], "the_boundary": {"about": "In r²SCAN, for the clean boundary in the periodic bicrystal. A bond joins atoms within 3.05 Å. An atom is disturbed if its neighbours lie, as a root mean square, over a tenth of the shortest bond from their places in either grain. The grains are distorted even in their middles, so the bicrystal's two boundaries interact. ", "lattice_constants_A": [3.576, 3.576, 3.576], "energy_J_m2": 0.664, "excess_volume_A3_per_A2": 0.12, "repeat's_area_A2": 27.1, "the_boundary's_plane_is": "a glide plane", "disturbed_atoms_per_nm2": 51.6, "net_bonds_missing_per_nm2": 7.4, "shortest_distances_A": {"bicrystal": {"Cu–Cu": 2.41}, "bulk": {"Cu–Cu": 2.53}}}, "structure_at_3.69_guests_per_nm2": {"guest's_place_among_the_atoms_between_counted_from_0": 23, "repeat_in_the_plane_A": [[2.5284, 0.0, 0.0], [0.0, 10.727, 0.0]], "lower_crystal": {"fills_the_heights_below_A": -0.381, "vectors_A": [[-2.5284, 0.0, 0.0], [0.0, -10.727, 0.0], [1.2642, -4.1716, 0.4214]], "atoms_A": [["Cu", 1.898, 8.042, 5.729]]}, "atoms_between_A": [["Cu", 1.898, 2.087, -0.17], ["Cu", 0.634, 8.637, 0.241], ["Cu", 1.898, 4.469, 0.679], ["Cu", 0.634, 0.299, 1.086], ["Cu", 1.898, 6.848, 1.506], ["Cu", 0.634, 2.688, 1.942], ["Cu", 1.898, 9.227, 2.33], ["Cu", 0.634, 5.071, 2.79], ["Cu", 1.898, 0.893, 3.182], ["Cu", 0.634, 7.441, 3.612], ["Cu", 1.898, 3.294, 4.057], ["Cu", 0.634, 9.812, 4.413], ["Cu", 1.898, 5.674, 4.911], ["Cu", 0.634, 1.496, 5.269], ["Cu", 1.898, 8.019, 5.727], ["Cu", 0.634, 3.917, 6.174], ["Cu", 1.898, 10.402, 6.466], ["Cu", 0.634, 6.253, 7.08], ["Cu", 1.898, 2.117, 7.334], ["Cu", 0.634, 8.62, 7.826], ["Cu", 1.898, 4.443, 8.36], ["Cu", 0.634, 0.319, 8.481], ["Cu", 0.634, 2.537, 9.467], ["Mg", 1.898, 6.829, 9.525], ["Cu", 1.898, 9.44, 9.853], ["Cu", 0.634, 4.627, 10.637], ["Cu", 0.634, 0.576, 10.932], ["Cu", 0.634, 8.328, 11.63], ["Cu", 1.898, 2.562, 11.706], ["Cu", 1.898, 6.175, 12.136], ["Cu", 1.898, 10.309, 12.752], ["Cu", 0.634, 4.143, 13.133], ["Cu", 0.634, 1.574, 13.754], ["Cu", 1.898, 8.054, 13.749], ["Cu", 1.898, 5.747, 14.556], ["Cu", 0.634, 9.918, 14.867], ["Cu", 1.898, 3.323, 15.18], ["Cu", 0.634, 7.517, 15.807], ["Cu", 1.898, 0.998, 16.003], ["Cu", 0.634, 5.089, 16.583], ["Cu", 1.898, 9.327, 16.966], ["Cu", 0.634, 2.736, 17.333], ["Cu", 1.898, 6.891, 17.849], ["Cu", 0.634, 0.381, 18.163], ["Cu", 1.898, 4.501, 18.662], ["Cu", 0.634, 8.701, 19.053], ["Cu", 1.898, 2.134, 19.461], ["Cu", 0.634, 6.296, 19.924], ["Cu", 1.898, 10.485, 20.289], ["Cu", 0.634, 3.908, 20.753], ["Cu", 1.898, 8.092, 21.156], ["Cu", 0.634, 1.528, 21.573], ["Cu", 1.898, 5.699, 22.01], ["Cu", 0.634, 9.874, 22.404], ["Cu", 1.898, 3.307, 22.844], ["Cu", 0.634, 7.488, 23.26]], "upper_crystal": {"fills_the_heights_above_A": 23.467, "vectors_A": [[2.5284, 0.0, 0.0], [0.0, 10.727, 0.0], [-1.2642, 4.1716, 0.4214]], "atoms_A": [["Cu", 0.634, 2.71, 17.357]]}}, "notes_on_the_results": {"doubts": ["Few or none of the search's random starts led straight to this form, so a lower one may well exist."]}, "run_times": ["r²SCAN relaxation between two leads, in our DFT code (90 atoms): 10 s on one H200.", "r²SCAN relaxation of a bicrystal and its third vector, in our DFT code (216 atoms): 23 s on one H100.", "r²SCAN relaxation of a bicrystal and its third vector, in our DFT code (216 atoms): 149 s on 32 vCPUs (Intel Xeon).", "r²SCAN relaxation between two leads, in our DFT code, 2 runs (90 to 360 atoms): 17 to 47 s each on one H100.", "r²SCAN transmission in our DFT code, 2 runs (128 to 512 atoms): 85 to 1,303 s each on one H100.", "PBEsol transmission in our DFT code, 2 runs (128 to 512 atoms): 89 to 1,234 s each on one H100.", "LAK transmission in our DFT code, 2 runs (128 to 512 atoms): 95 to 4,368 s each on one H100.", "r²SCAN relaxation of a bicrystal and its third vector, in our DFT code, 2 runs (54 atoms): 28 to 130 s each on 16 vCPUs (AMD EPYC, Intel Xeon).", "r²SCAN transmission in our DFT code (128 atoms): 1,978 s on 32 vCPUs (Intel Xeon).", "PBEsol transmission in our DFT code (128 atoms): 2,146 s on 32 vCPUs (AMD EPYC 9755).", "LAK transmission in our DFT code (128 atoms): 2,851 s on 32 vCPUs (AMD EPYC)."]}